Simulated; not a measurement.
{"formula": "Mg3Pd2Ag3", "space_group": "P-62m", "property": "plasma frequency and Fermi velocity", "method": {"name": "r²SCAN", "program": "The DFT code and BoltzTraP2 26.3.1", "known_error": "In our tests on 28 metals, its plasma frequencies missed the measured ones by 13% in the median and were mostly too high, most of all in the magnets Fe and FeSn, at 1.7 and 2.6 times the measured."}, "notes": ["BoltzTraP2 interpolated the bands from 144 irreducible k-points. The sums over the Fermi surface are at 300 K, without spin–orbit coupling. The plasma frequency is Drude's, unscreened. All electrons are taken to have one mean free path λ, which isn't calculated. Correlations that make electrons heavier are left out."], "values": {"plasma_frequency_eV": 6.86, "rms_fermi_velocity_1e5_m_per_s": 9.89, "resistivity_times_mean_free_path_1e-16_ohm_m2": 11.4, "lowest_plasma_frequency_eV": 6.0, "highest_plasma_frequency_eV": 7.25, "resistivity_times_mean_free_path_along_best_axis_1e-16_ohm_m2": 10.7, "resistivity_times_mean_free_path_along_worst_axis_1e-16_ohm_m2": 12.9}, "structure": {"cell": {"a": 7.287, "c": 2.984}, "sites": [["Mg", "3f", 0.406, 0, 0], ["Pd", "2d", "1/3", "2/3", 0.5], ["Ag", "3g", 0.7715, 0, 0.5]], "relaxed_in": "r²SCAN", "starting_structure": "a calculated one from the Alexandria database"}, "ground_state": {"method": "r²SCAN", "program": "dft", "energy_above_hull_meV_per_atom": 69, "magnetic_order": "none"}, "notes_on_the_results": {"notes": ["The plasma frequency is 7.25 eV in the ab plane and 6.00 along c, with a root mean square of 6.86. On their own k-mesh, these sums have 0.32 states per eV and atom at the Fermi level.", "The resistivity times λ is 10.7 × 10⁻¹⁶ Ω m² in the ab plane and 12.9 along c, with a harmonic mean of 11.4."]}, "run_times": {"this_property": ["r²SCAN single point with band energies, 2 runs (8 atoms, 468 k-points): 29 s (bands at 72 k-points) and 38 s (bands at 144 k-points) on 4 vCPUs (AMD EPYC).", "r²SCAN single point with band energies (8 atoms, 468 k-points, bands at 320 k-points): 17 s on 16 vCPUs (AMD EPYC).", "BoltzTraP2, band interpolation and Boltzmann transport, 2 runs (8 atoms): 11 s (6 bands, 72 irreducible k-points) and 12 s (7 bands, 144 irreducible k-points) on 4 vCPUs (AMD EPYC).", "Together these used 11 vCPU-minutes."]}}